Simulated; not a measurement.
{"formula": "CaIrF6", "space_group": "R-3", "property": "electronic permittivity and Born charges", "method": {"name": "HSE06 perturbation theory, with the ions held, on the structure from r²SCAN, in its magnetic order", "program": "dft", "known_error": "In our tests of HSE06 on 15 magnetic insulators, beside four in which it gave no value or didn't finish, the electronic permittivity was typically 6% from the measured one, and no crystal's mean error was much over 10%, except in two compounds of Eu, whose values were 20 and 51% too high, but no tested crystal had a moment on a 4d or 5d metal."}, "notes": ["The indices and the reflectance, at normal incidence, hold well below the gap and above the vibrations, and the polarisability is by Clausius and Mossotti's relation. A single permittivity is a mean over directions, and the single index and the reflectance follow from the mean electronic permittivity. The principal indices are listed lowest first, and the birefringence is their spread.", "Tensors have x along a and y in the plane of a and b, and a Born tensor is that of the atom at its site's listed position, with a row for each direction of the field.", "The structure's stability wasn't tested in HSE06.", "The values leave out spin–orbit coupling.", "The remaining notes are on the crystal's structure and ground state.", "With spin–orbit coupling a gap in r²SCAN is usually too narrow, so it needn't be nearer the real one than the gap without.", "The magnetic orders were compared without spin–orbit coupling, which is strong on Ir, and can change which is lowest.", "r²SCAN can choose the wrong magnetic order, or give one to a crystal that really has none."], "caution": "Some of these results are doubtful; see the notes after them.", "values": {"electronic_permittivity": 2.28, "refractive_index": 1.51, "principal_refractive_indices": [1.504, 1.504, 1.523], "birefringence": 0.018, "reflectance_below_the_gap": 0.041, "electronic_polarisability_Å3_per_formula_unit": 8.54, "electronic_permittivity_tensor": [[2.26, 0, 0], [0, 2.26, 0], [0, 0, 2.32]], "born_charges_e": [{"site": "Ca", "mean": 2.65, "tensor": [[2.55, -0.38, 0], [0.38, 2.55, 0], [0, 0, 2.86]]}, {"site": "Ir", "mean": 3.51, "tensor": [[3.47, 0.17, 0], [-0.17, 3.47, 0], [0, 0, 3.6]]}, {"site": "F", "mean": -1.03, "tensor": [[-0.98, -0.45, 0.53], [-0.52, -1.03, 0.56], [0.55, 0.51, -1.08]]}]}, "structure": {"cell": {"a": 5.29, "c": 14.804}, "sites": [["Ca", "3a", 0, 0, 0], ["Ir", "3b", 0, 0, 0.5], ["F", "18f", 0.0325, 0.3752, 0.2441]], "relaxed_in": "r²SCAN", "starting_structure": "a calculated one, made by putting other elements into a structure from the Materials Project or the Crystallography Open Database and relaxing it with the learned potential PET-OMat"}, "ground_state": {"method": "r²SCAN", "program": "dft", "energy_above_hull_meV_per_atom": 0, "magnetic_order": "ferromagnetic", "kind_of_order_is_decided_in_this_method": false}, "notes_on_the_results": {"notes": ["Where the gap without exact exchange is narrow or closed, as it is here, HSE06's electronic permittivity can be far off.", "The remaining notes are on the crystal's structure and ground state.", "The magnetic order is undecided, since the lowest states are too close to rank with confidence.", "The gap depends on the order: in r²SCAN and on the same k-points, another state, with opposed spins and no net moment, has a gap that is 0.09 eV wider.", "Without a U, the gap in r²SCAN of a compound with moments on an open d shell can be several times too narrow.", "Spin–orbit coupling takes the ground state's largest spin moment from 0.52 to 0.33 μB."]}, "run_times": {"this_property": ["HSE06 single point (8 atoms, 4×4×4 k-mesh, spin-polarised): 17 s on 16 vCPUs (AMD EPYC).", "HSE06 DFPT permittivity and Born charges with their ground state (8 atoms, 4×4×4 k-mesh, further k-points of its own for the field's response, spin-polarised): 2.5 min on 16 vCPUs (AMD EPYC).", "Together these used 44 vCPU-minutes."]}}